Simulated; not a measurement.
{"formula": "IrV3O9", "space_group": "C2/c", "property": "point defect", "of": {"defect": "C on O's site", "site": ["O", "8f", 0.1026, 0.3922, 0.9095]}, "method": {"name": "HSE06 supercell at one k-point, with the atoms held where r²SCAN left them after a search in PBEsol, and corrected for its size", "program": "VASP 6.6.1, with our DFT code for the band gap and the permittivities, and pydefect 0.10.1 for the correction"}, "notes": ["Each charge's spin was chosen at a k-point that splits degenerate levels, and in PBEsol unless another came close there, so a higher one may be the true one. Only the nearest neighbours are listed, so longer bonds may be left out."], "caution": "Some of these results are doubtful; see the notes after them.", "structure": {"cell": {"a": 14.072, "b": 6.981, "c": 10.053, "beta": 126}, "sites": [["Ir", "4c", 0.25, 0.25, 0], ["V", "4e", 0, 0.4746, 0.25], ["V", "8f", 0.1221, 0.1002, 0.1814], ["O", "4a", 0, 0, 0], ["O", "8f", 0.0732, 0.327, 0.1953], ["O", "8f", 0.1026, 0.3922, 0.9095], ["O", "8f", 0.1619, 0.0392, 0.8418], ["O", "8f", 0.2314, 0.1254, 0.1613]], "relaxed_in": "r²SCAN", "starting_structure": "a calculated one from the Alexandria database"}, "values": {"host_band_gap_eV": 1.67, "stable_charges": [1, 0, -1], "transition_levels": [{"charges": "+1/0", "above_valence_band_eV": 0.73, "below_conduction_band_eV": 0.94}, {"charges": "0/-1", "above_valence_band_eV": 1.51, "below_conduction_band_eV": 0.16}]}, "ground_state": {"method": "r²SCAN", "program": "our DFT code", "energy_above_hull_meV_per_atom": 4, "magnetic_order": "none"}, "notes_on_the_results": {"notes": ["Charges from +2 to −2 were calculated, in a supercell of 78 atoms whose images lie 10.1 Å apart. There, at one mean-value k-point, away from Γ, VASP relaxed 18 defect structures with PBEsol, and then, with r²SCAN, the best at each charge that the defect held. A relaxation stops, often at its first step in the second functional, once it is predicted to gain under 4 meV more in the first or 8 meV in the second, and that gain is counted. One that runs out of steps may have up to 50 meV left. The size correction (after Kumagai and Oba) uses a static permittivity of 10.7 to 13.1 by axis. Of three sites it is on the one that is lowest at a charge of −2, by 1.31 and 1.35 eV in PBEsol. Its other charges were started only there, and on another site its levels may differ. Of the five sites that O has, only three were calculated.", "VASP then ran HSE06 on five of the defect's structures and on the perfect cell, with the atoms held. Those are the states that were stable in r²SCAN or might become so, and the hybrid hasn't tested any other charge. The valence-band top is the perfect cell's highest level, moved by r²SCAN's step from its k-point to the true top, and the gap of 1.7 eV is HSE06's by our DFT code. These values leave out spin–orbit coupling, which narrows the ground state's gap by 0.07 eV.", "As the Fermi level rises through the gap, the defect's charge goes from +1 to 0, then −1. (+1/0) lies 0.73 eV above the valence-band top and 0.94 eV below the conduction-band bottom. (0/−1) lies 1.51 eV above the valence-band top and 0.16 eV below the conduction-band bottom.", "Counting from the valence-band top, the study from r²SCAN's energies, in the same gap, has (+2/+1) at 0.10 eV; (+1/0) at 0.82 eV.", "At a charge of −1, with three unpaired electrons and 46% of the atoms' spin on two V, it has 1 Ir at 1.79 Å and 1 V at 1.86 Å, where O had 1 V at 1.67 Å and 1 Ir at 1.97 Å. At a charge of 0, with two unpaired electrons and 48% of the atoms' spin on one V, it has 1 Ir at 1.80 Å and 1 V at 1.86 Å, where O had 1 V at 1.67 Å and 1 Ir at 1.97 Å. At a charge of +1, with one unpaired electron and 57% of the atoms' spin on one V, it has 1 Ir at 1.75 Å and 1 V at 1.91 Å, where O had 1 V at 1.67 Å and 1 Ir at 1.97 Å.", "At a charge of −1, HSE06 leaves a force of 1.8 eV/Å, net of any in the perfect cell, on an atom, so that state might gain up to some tenths of an eV by relaxing.", "In r²SCAN another spin lay about as low at a charge of 0. The hybrid wasn't run with that spin, so such a charge may be more stable than it seems here.", "The remaining notes are on the crystal's structure and ground state.", "In our tests on compounds of Rh, Ir, Pd, Pt or Au with oxygen or a halogen, so narrow a gap in r²SCAN was typically 45 to 65% narrower than HSE06's, which may itself be too wide."], "on_the_method": {"known_error": "Only two deep acceptors' levels were checked, which were 0.06 and 0.13 eV deeper than measured."}}, "run_times": {"this_property": ["Our DFT code, r²SCAN single point (26 atoms, 30 k-points): 15 s on 4 vCPUs (Intel Xeon).", "Our DFT code, HSE06 single point with band energies (26 atoms, 45 k-points, bands at 3 k-points): 7.9 min on 16 vCPUs (Intel Xeon).", "Our DFT code, r²SCAN single point with band energies (26 atoms, 60 k-points, bands at 4 k-points): 13 s on 16 vCPUs (Intel Xeon).", "Our DFT code, r²SCAN DFPT Γ-point phonons, permittivity and Born charges with their ground state (26 atoms, 60 k-points, further k-points of its own for the field's response): 5.2 min on 16 vCPUs (Intel Xeon).", "pydefect, finite-size charge corrections, 23 runs: 2 to 3 s each on 4 vCPUs (AMD EPYC), summing to 58 s.", "Its runs, timed or not, include those on the perfect crystal, and the semilocal search for the defect's structures."]}}